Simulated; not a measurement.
{"formula": "TiRuRhGa", "space_group": "F-43m", "property": "Seebeck coefficient against doping and temperature", "of": {"carriers": "holes"}, "method": {"name": "Boltzmann equation at a constant relaxation time, on HSE06's bands with spin–orbit coupling", "program": "The DFT code and BoltzTraP2 26.3.1", "known_error": "In our tests on five undoped semimetals at 300 K, it had the wrong sign in two, and missed the measured coefficients by 8 to 79 μV/K, while it gave another, Fe₂VAl, a false gap of about 1 eV. In later tests with the DFT code on ScAs and WSi₂, whose bands overlap by over 1 eV, it had the right signs, and missed their small coefficients by up to 7 μV/K. Our only test on a doped crystal whose bands overlap by over 0.1 eV in r²SCAN was Cu₃SbSe₄, which is really a semiconductor, and there it missed measured coefficients by up to 370 μV/K. Our tests had bands that were fitted to HSE06's levels at fewer k-points."}, "notes": ["In an intermetallic compound of a transition metal, HSE06 can make the gap far too wide.", "The undoped values hang on the gap, and the coefficient above all on the assumption that electrons and holes have the same relaxation time.", "Each mass is that of one parabolic band with as many holes and the same conductivity or Seebeck coefficient. Those are of the holes alone, and count the undoped crystal's own among them.", "While one sign of carrier conducts, the coefficient depends on how the relaxation time changes with energy, and not on its length. The second set of values has scattering in proportion to the density of states, which in doped crystals missed measurements by more, nearly always falling short, and sometimes had the wrong sign.", "Doping only moves the Fermi level in the static crystal's bands, which is crude at 10²¹ per cm³. Phonon drag and polarons are left out, and whether the crystal can be so doped or so heated isn't calculated."], "caution": "Some of these results are doubtful; see the notes after them.", "structure": {"cell": {"a": 6.054}, "sites": [["Ti", "4a", 0, 0, 0], ["Ru", "4c", 0.25, 0.25, 0.25], ["Rh", "4d", 0.75, 0.75, 0.75], ["Ga", "4b", 0.5, 0.5, 0.5]], "relaxed_in": "r²SCAN", "starting_structure": "a calculated one from the Alexandria database"}, "values": {"net_doping_per_cm3": [1e+18, 1e+19, 1e+20, 1e+21], "seebeck_coefficient_microvolt_per_K": {"300 K": [40, 155, 64, null], "600 K": [15, 44, 108, null], "900 K": [20, 31, 96, null]}, "seebeck_coefficient_with_scattering_by_density_of_states_microvolt_per_K": {"300 K": [183, 133, 35, null], "600 K": [132, 127, 69, null], "900 K": [112, 110, 86, null]}, "conductivity_over_relaxation_time_1e18_per_ohm_m_s": {"300 K": [0.96, 1.8, 14, null], "600 K": [5.7, 6.0, 14, null], "900 K": [13, 13, 17, null]}, "undoped_seebeck_coefficient_microvolt_per_K": {"300 K": 7, "600 K": 11, "900 K": 19}, "undoped_seebeck_coefficient_with_scattering_by_density_of_states_microvolt_per_K": {"300 K": 188, "600 K": 132, "900 K": 112}, "undoped_conductivity_over_relaxation_time_1e18_per_ohm_m_s": {"300 K": 0.93, "600 K": 5.7, "900 K": 13}, "undoped_carriers_of_each_sign_per_cm3": {"300 K": 3.9e+18, "600 K": 2.7e+19, "900 K": 6.9e+19}, "fermi_level_below_the_valence_band_top_eV": {"300 K": [0.0, 0.03, 0.17, null], "600 K": [0.04, 0.05, 0.16, null], "900 K": [0.08, 0.09, 0.15, null]}, "conductivity_mass_in_electron_masses": {"300 K": [0.18, 0.18, 0.2, null], "600 K": [0.2, 0.2, 0.21, null], "900 K": [0.22, 0.22, 0.23, null]}, "seebeck_mass_in_electron_masses": {"300 K": [0.43, 0.44, 0.47, null], "600 K": [0.47, 0.47, 0.48, null], "900 K": [0.5, 0.5, 0.51, null]}, "highest_power_factor_over_relaxation_time_1e10_W_per_m_K2_s": {"300 K": 6.9, "600 K": 17, "900 K": 32}, "doping_at_that_power_factor_per_cm3": {"300 K": 4e+19, "600 K": 2e+20, "900 K": 4e+20}, "seebeck_coefficient_at_that_power_factor_microvolt_per_K": {"300 K": 107, "600 K": 92, "900 K": 86}, "with_a_coefficient_of_at_least_100_microvolt_per_K": {"highest_power_factor_over_relaxation_time_1e10_W_per_m_K2_s": {"600 K": 17, "900 K": 29}, "doping_at_that_power_factor_per_cm3": {"600 K": 1e+20, "900 K": 2e+20}, "seebeck_coefficient_at_that_power_factor_microvolt_per_K": {"600 K": 100, "900 K": 100}}, "gap_of_these_bands_eV": 0.09}, "ground_state": {"method": "r²SCAN", "program": "dft", "energy_above_hull_meV_per_atom": 0, "magnetic_order": "none"}, "notes_on_the_results": {"notes": ["Those differ slightly, which adds to the error of any difference between the runs, and can by itself fail a check.", "HSE06's levels were calculated at every k-point. A rough fit to them, from r²SCAN's bands, served only to choose the first of those k-points.", "The bands have a gap of 0.09 eV, against an overlap of 0.22 eV in r²SCAN with spin–orbit coupling. A narrow gap or an overlap can change much with the method, and these results with it.", "Within 0.3 eV of their top, the valence bands have maxima at Γ (one valley, shared by 2 bands) and at Γ (one valley, 0.03 eV lower).", "The sums count the calculated bands' states within 1.2 eV of the band edges, with BoltzTraP2's limit on the Fermi function's argument (fd._FD_XMAX) set to 60. For the second set, our script finds the mean squared velocity at each energy in bins of 0.005 meV, on up to eight randomly shifted k-meshes.", "BoltzTraP2 interpolated the bands from 187 k-points that symmetry leaves distinct, and misses further points near the edges by about 3 meV. As a check, the sums were repeated with those further points in the interpolation, and on a coarser mesh of the interpolated bands, each time with other random shifts. That changes the given tables of Seebeck coefficients and conductivities by 2% or less, with a coefficient's size taken as at least 86 μV/K and at most 500.", "If the real crystal has a gap, even HSE06 may leave it too narrow or closed, since the structure was relaxed without one, which can move the bonds that set it.", "The undoped crystal's own electrons and holes change the coefficient by 10 μV/K or more up to 10¹⁹ per cm³ at 300 K, up to 10²⁰ at 600 K and up to 10²⁰ at 900 K, and the second set's often at heavier doping and lower temperature too. Those values hang on the gap, and on giving electrons and holes the same relaxation time.", "A null Seebeck coefficient at one doping is where the Fermi level would lie over 0.5 eV beyond the gap, which wasn't calculated.", "The highest power factor is sought among the dopings of 10¹⁷ to 10²¹ per cm³ that give the coefficient the carriers' own sign, and leave the Fermi level within 0.5 eV of the gap. At 600 and 900 K its coefficient is under 100 μV/K in size, so the carriers' own conduction of heat would leave a poor thermoelectric."]}, "run_times": {"this_property": ["r²SCAN+SOC single point with band energies, 5 runs (4 atoms, 1,024 k-points): from 17 s (bands at 10 k-points) to 30 s (bands at 108 k-points) on 4 vCPUs (AMD EPYC), summing to 1.8 min.", "r²SCAN+SOC single point with band energies (4 atoms, 1,024 k-points, bands at 159 k-points): 13 s on 16 vCPUs (AMD EPYC).", "Gaussian-process model of a hybrid's correction to the bands, 4 runs: 2 s each on 4 vCPUs, summing to 8 s.", "HSE06+SOC single point with band energies, 3 runs (4 atoms, 5×5×5 k-mesh, light settings): from 28 s (bands at 20 k-points) to 35 s (bands at 25 k-points) on 16 vCPUs (AMD EPYC), summing to 95 s.", "HSE06+SOC single point with band energies, 3 runs (4 atoms, 5×5×5 k-mesh, light settings): from 58 s (bands at 4 k-points) to 26 min (bands at 199 k-points) on 16 vCPUs (Intel Xeon), summing to 35 min.", "BoltzTraP2, band interpolation and Boltzmann transport, 3 runs (4 atoms, 12 bands): from 38 s to 65 s (both of those: 187 irreducible k-points) on 4 vCPUs (AMD EPYC), summing to 2.4 min.", "BoltzTraP2, band interpolation and search for valleys (4 atoms, 12 bands, 187 irreducible k-points): 44 s on 4 vCPUs (AMD EPYC).", "Together these used 10 vCPU-hours."]}}